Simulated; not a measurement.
{"formula": "TaNb12Au3", "space_group": "Pmmm", "property": "Mössbauer parameters", "of": {"nucleus": "197Au"}, "method": {"name": "r²SCAN", "program": "dft", "known_error": "Those of linear gold(I) were 11 to 38% too small, and those of square-planar gold(III) up to 1.9 mm/s off, most of all where the measured one is near zero."}, "notes": ["Spin–orbit coupling is left out, which can move the gradients at and beside Ta and Au. In our tests it moved some heavy elements' by next to nothing, and Bi's in Bi₂Se₃ by over half.", "The line was fitted to shifts from −1.47 to +2.45 mm/s, so one outside that range may be further off."], "caution": "Some of these results are doubtful; see the notes after them.", "structure": {"cell": {"a": 5.235, "b": 5.236, "c": 10.454}, "sites": [["Ta", "1a", 0, 0, 0], ["Nb", "2k", 0.2454, 0.5, 0], ["Nb", "2l", 0.2504, 0.5, 0.5], ["Nb", "2s", 0.5, 0, 0.1271], ["Nb", "2s", 0.5, 0, 0.3783], ["Nb", "4u", 0, 0.2471, 0.2489], ["Au", "1c", 0, 0, 0.5], ["Au", "2t", 0.5, 0.5, 0.2504]], "relaxed_in": "r²SCAN", "starting_structure": "a guess, made by putting other elements into another crystal's structure, and relaxing or resizing it with learned potentials"}, "values": {"sites": {"Au1": {"isomer_shift_mm_per_s": null, "quadrupole_splitting_mm_per_s": -0.22, "Vzz_1e21_V_per_m2": -2.05, "asymmetry": 0.45, "Vzz_axis": "along c"}, "Au2": {"isomer_shift_mm_per_s": null, "quadrupole_splitting_mm_per_s": -0.11, "Vzz_1e21_V_per_m2": -1.0, "asymmetry": 0.58, "Vzz_axis": "along c"}}}, "ground_state": {"method": "r²SCAN", "program": "dft", "energy_above_hull_meV_per_atom": 0, "magnetic_order": "none"}, "notes_on_the_results": {"notes": ["The parameters are for atoms at rest. Velocities are for the γ ray of 77.3 keV. The splitting has the sign of eQVzz, for the ground level's tabulated quadrupole moment Q of +547 mb (Stone, IAEA, INDC(NDS)-0833, 2021). A site's number counts its element's sites in the structure's order.", "At Au1 the isomer shift comes out as +5.17 mm/s.", "At Au2 the isomer shift comes out as +5.02 mm/s.", "At Au2, a coarser mesh of k-points changes the quadrupole splitting by 0.01 mm/s.", "By Löwdin's projections in the DFT code, Au1's d orbitals hold 9.40 electrons, and dxy + dx²−y² − (dxz + dyz)/2 − dz² is −0.01, with z along the axis of Vzz; Au2's d orbitals hold 9.40 electrons, and dxy + dx²−y² − (dxz + dyz)/2 − dz² is 0.00, with z along the axis of Vzz. These counts move charge from anions to cations, so they compare only between sites with like neighbours, and to about 0.03 electron. A positive imbalance makes Vzz more positive, but uneven p orbitals, which aren't counted, often outweigh it.", "The isomer shift is against a source in Pt, from the density at the nucleus by a straight line that is fitted to the measured shifts of 12 sites. It misses those by nearly a fifth of their range, so the shift isn't given as a value."]}, "run_times": {"this_property": ["r²SCAN single point with electric field gradients (16 atoms, 648 k-points): 5.1 min on 4 vCPUs (Intel Xeon).", "r²SCAN single point with electric field gradients on a coarser k-mesh as a check (16 atoms, 294 k-points): 46 s on 4 vCPUs (Intel Xeon).", "r²SCAN single point (16 atoms, 294 k-points): 18 s on 16 vCPUs (AMD EPYC).", "Together these used 28 vCPU-minutes."]}}